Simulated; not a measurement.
{"material": "amorphous SiO₂/largely crystalline HfO₂ with an oxide layer of 75% Ti and 25% Mg", "family": "dipole layers between amorphous silica and largely crystalline hafnia", "design": {"dopant": "Mg", "codopant": "Ti", "share": 75}, "added_cations_1e14_per_cm2": {"Mg": 1.81, "Ti": 5.44}, "method": "Learned potentials made this structure. NEP89 quenched the two films, and PET-MAD relaxed them, and then, with every mass set to 25 u, melted the middle of the stack at 5000 K, held it at 3200 K for 4.5 ps, cooled it to 1400 K in 9 ps and then to 100 K, and relaxed it. r²SCAN at 500 eV (PAW, Γ point, dipole correction) then relaxed it for up to 12 steps, towards 0.12 eV/Å. Atoms tagged 0 stayed where the potentials put them, and those tagged 2 moved as one body. The undoped stacks' and crystalline oxides' values were calculated beforehand in the DFT code, with the same PAW files. A threshold shift is the vacuum step of a blank, which is the same stack with a layer of HfO₂, less this stack's.", "check_against_measurements": "This method missed its check: for six elements, differences between mean shifts were 0.32 V off, where 0.25 was allowed and predicting no change gives 0.44. That supports a large change's direction, and not its size. The other quantities are unchecked. Measured with Ti alone, in other stacks: about +0.25 V for 1 nm of its oxide (Maeng et al., Applied Physics Letters 96, 082905, 2010).", "limits": "There is no silicon channel, gate metal or fixed charge, and the layer was put at the interface by hand. The potentials have no explicit long-range electrostatics. PET-MAD's energies favour large dipoles more than r²SCAN's do, so it probably exaggerates differences between layers. The slab's free faces can set its gap. The melt's height is fixed by an assumed volume for each oxide, which the added thickness mostly repeats.", "note": "This is one small glass. Its step scatters from glass to glass by 0.6 to 1.2 V, depending on the layer, so only the mean of many is a prediction. A state's shares are as the DFT code divides it among the atoms, and another division would give other shares.", "zero_of_the_shifts": "The blank only adds HfO₂ to HfO₂, which should shift nothing, yet its vacuum step lies 0.26 ± 0.05 V from that of the stack with no layer, for an unknown cause. So the zero of these shifts is unsure by about that much, and those from the blank were mostly more negative than the measured ones. This layer's mean shift is negative from the blank and positive from the stack with no layer, so the calculation doesn't show which way it moves a threshold.", "threshold_shift_of_all_cells_V": {"mean": -0.209, "standard_error": 0.064, "cells": 125, "mean_from_the_stack_with_no_layer": 0.057}, "r2SCAN": {"vacuum_step_hafnia_less_silica_eV": -0.273, "slab_gap_eV": 2.771, "highest_filled_state_shares": {"O": 0.95, "Si": 0.0, "Hf": 0.05, "Ti": 0.0, "Mg": 0.0}, "lowest_empty_state_shares": {"O": 0.21, "Si": 0.01, "Hf": 0.01, "Ti": 0.77, "Mg": 0.0}, "threshold_shift_V": -1.582, "largest_force_left_eV_per_angstrom": 0.117, "dopants": {"Mg": {"effective_coordination_number": 5.22, "oxygen_bond_angstrom": 2.1, "share_of_its_oxygens_on_Si": 0.09, "share_of_its_oxygens_on_Hf": 0.91}, "Ti": {"effective_coordination_number": 4.64, "oxygen_bond_angstrom": 1.871, "share_of_its_oxygens_on_Si": 0.24, "share_of_its_oxygens_on_Hf": 0.72}}, "Si_O_Si_bridges": 46, "oxygens_on_one_Si": 5, "O_O_bonds": 0}, "structure_from_the_learned_potentials": {"cell_angstrom": [10.5, 10.5, 29.0], "elements": "O O O O O O O O O O Si O O Si O Si O Si Si Si O O Si O Si Si O O O O O O O O O Si Si Si Si O O O O Si Si Si Si O O O O O O Si O Si Si Si O Si Si O O O Si O O O O O O O Hf O O Hf O O O Hf Hf O Hf O Hf Hf Hf Hf O Hf O O Hf O O O Hf Hf Hf O O O O O O O O O O O O Hf Hf O Hf Hf O O O Hf O O Hf O O O O O Hf O O O O O O Hf O O Hf O O O O Hf O Ti O O O O Ti Ti Ti Ti Mg O O O Ti Mg O O O O O O", "tags": "0000001010011001100101110011100000010111111100110101001010111010101111111112112222111122112121221122222111122212112212111111212121221221221122221111111111111111111111", "positions_angstrom": [[5.554, 1.892, 6.411], [6.562, 4.452, 5.903], [10.26, 9.547, 7.849], [0.335, 1.472, 8.968], [4.855, 10.169, 7.776], [3.696, 0.195, 5.435], [9.148, 4.186, 11.797], [0.95, 10.071, 5.522], [1.459, 8.468, 12.539], [6.982, 8.707, 7.877], [5.445, 3.518, 6.706], [4.71, 9.922, 12.605], [0.156, 3.364, 14.68], [2.313, 3.588, 6.339], [0.058, 5.784, 8.114], [3.444, 7.179, 9.698], [3.554, 7.952, 11.146], [0.138, 5.9, 6.5], [1.889, 1.726, 8.571], [5.92, 9.288, 11.788], [4.656, 7.613, 8.681], [1.855, 7.27, 9.27], [2.793, 7.496, 12.522], [8.022, 3.595, 9.578], [2.177, 0.62, 5.895], [10.296, 10.442, 9.177], [6.631, 3.1, 11.701], [1.704, 0.676, 12.242], [8.806, 1.725, 11.562], [8.821, 9.131, 5.818], [3.919, 3.954, 6.248], [5.776, 3.847, 8.296], [0.394, 7.495, 6.15], [2.238, 0.575, 7.504], [6.264, 9.827, 5.635], [5.595, 4.327, 11.514], [7.304, 8.705, 6.263], [2.611, 1.931, 11.723], [0.707, 6.11, 9.542], [0.116, 5.678, 13.205], [8.865, 10.308, 9.934], [6.273, 5.36, 10.412], [6.595, 6.381, 14.755], [2.76, 4.75, 11.079], [7.601, 5.665, 6.346], [6.919, 4.729, 9.1], [8.661, 0.13, 11.521], [7.301, 10.082, 12.135], [7.612, 5.646, 7.968], [3.67, 5.642, 9.992], [9.173, 5.46, 5.899], [9.875, 9.964, 12.429], [2.057, 3.175, 7.887], [10.387, 9.056, 6.306], [0.85, 9.749, 10.23], [5.102, 0.3, 6.292], [6.646, 6.471, 13.1], [5.566, 8.991, 8.642], [1.385, 4.784, 10.172], [0.914, 9.829, 11.839], [8.163, 3.126, 11.128], [7.103, 7.134, 5.809], [5.62, 5.253, 12.826], [1.957, 2.213, 5.473], [9.525, 5.731, 12.029], [1.336, 4.87, 5.989], [5.8, 9.395, 10.179], [6.076, 7.802, 12.425], [1.908, 3.419, 12.105], [10.058, 6.495, 10.668], [2.674, 1.763, 10.064], [3.835, 1.907, 12.84], [7.988, 3.465, 17.977], [7.261, 7.255, 17.411], [8.52, 7.315, 19.849], [1.388, 7.333, 22.032], [3.642, 8.88, 16.359], [9.145, 7.295, 15.072], [8.388, 5.967, 23.508], [10.138, 4.668, 23.137], [4.89, 2.084, 22.035], [4.89, 5.964, 23.504], [8.668, 8.751, 18.329], [8.29, 1.498, 15.245], [2.409, 4.389, 16.884], [6.951, 0.364, 16.224], [6.636, 9.916, 23.134], [6.641, 4.671, 23.135], [2.769, 3.585, 14.835], [6.706, 0.754, 19.44], [6.636, 8.444, 21.742], [0.034, 9.928, 18.179], [1.387, 2.082, 22.036], [8.495, 10.12, 19.764], [1.387, 8.773, 23.557], [8.386, 0.714, 23.512], [4.406, 9.655, 14.549], [10.054, 0.945, 19.366], [10.136, 9.918, 23.135], [3.139, 3.193, 21.751], [10.138, 3.194, 21.749], [8.385, 8.773, 23.554], [4.891, 3.524, 23.562], [8.511, 9.411, 16.28], [6.704, 9.814, 18.043], [4.953, 6.917, 19.823], [8.274, 2.093, 19.815], [4.884, 0.714, 23.507], [10.138, 8.443, 21.745], [3.138, 8.445, 21.745], [3.265, 4.234, 18.788], [8.387, 7.332, 22.03], [3.221, 6.122, 19.457], [2.557, 6.655, 17.624], [4.887, 7.332, 22.03], [3.139, 4.668, 23.137], [1.253, 1.983, 19.906], [1.389, 5.963, 23.506], [6.23, 9.075, 15.201], [10.12, 5.969, 19.369], [1.383, 6.869, 19.96], [8.156, 6.408, 12.557], [1.956, 10.262, 16.701], [9.679, 2.119, 17.632], [8.389, 3.525, 23.562], [8.49, 4.78, 19.335], [10.135, 5.915, 21.55], [6.758, 1.831, 17.664], [8.388, 2.081, 22.037], [4.951, 1.787, 19.856], [1.387, 3.522, 23.565], [3.13, 0.666, 21.551], [9.901, 7.102, 17.698], [3.138, 5.917, 21.551], [10.134, 0.666, 21.552], [3.067, 1.959, 19.058], [4.887, 8.772, 23.558], [6.635, 0.666, 21.551], [10.041, 5.808, 16.14], [2.878, 0.142, 18.383], [1.385, 0.713, 23.509], [6.64, 5.916, 21.547], [6.641, 3.195, 21.748], [3.136, 9.919, 23.135], [0.319, 0.487, 15.568], [1.331, 4.365, 13.809], [2.42, 2.391, 17.17], [4.071, 5.61, 16.08], [8.681, 4.367, 16.308], [0.563, 4.816, 17.773], [7.473, 7.797, 15.771], [4.006, 2.188, 14.604], [9.888, 2.012, 15.768], [2.741, 7.339, 15.967], [6.788, 6.116, 19.355], [1.246, 8.449, 15.872], [1.465, 5.679, 15.376], [6.297, 4.666, 17.716], [5.736, 4.967, 15.979], [10.079, 9.132, 15.077], [5.379, 3.428, 15.227], [2.974, 0.558, 15.075], [3.458, 7.758, 13.987], [4.114, 3.766, 11.249], [5.39, 0.908, 15.1], [2.59, 5.85, 12.378]]}, "structure_after_r2SCAN": {"cell_angstrom": [10.5, 10.5, 29.0], "elements": "O O O O O O O O O O Si O O Si O Si O Si Si Si O O Si O Si Si O O O O O O O O O Si Si Si Si O O O O Si Si Si Si O O O O O O Si O Si Si Si O Si Si O O O Si O O O O O O O Hf O O Hf O O O Hf Hf O Hf O Hf Hf Hf Hf O Hf O O Hf O O O Hf Hf Hf O O O O O O O O O O O O Hf Hf O Hf Hf O O O Hf O O Hf O O O O O Hf O O O O O O Hf O O Hf O O O O Hf O Ti O O O O Ti Ti Ti Ti Mg O O O Ti Mg O O O O O O", "tags": "0000001010011001100101110011100000010111111100110101001010111010101111111112112222111122112121221122222111122212112212111111212121221221221122221111111111111111111111", "positions_angstrom": [[5.554, 1.892, 6.411], [6.562, 4.452, 5.903], [10.26, 9.547, 7.849], [0.335, 1.472, 8.968], [4.855, 10.169, 7.776], [3.696, 0.195, 5.435], [9.297, 4.288, 11.765], [0.95, 10.071, 5.522], [1.46, 8.522, 12.472], [6.982, 8.707, 7.877], [5.445, 3.518, 6.706], [4.686, 10.142, 12.444], [0.292, 3.469, 14.372], [2.313, 3.588, 6.339], [0.058, 5.784, 8.114], [3.428, 7.193, 9.644], [3.561, 8.012, 11.053], [0.138, 5.9, 6.5], [1.889, 1.726, 8.571], [5.929, 9.466, 11.727], [4.656, 7.613, 8.681], [1.856, 7.302, 9.201], [2.809, 7.585, 12.421], [8.018, 3.625, 9.622], [2.177, 0.62, 5.895], [10.296, 10.442, 9.177], [6.734, 3.294, 11.848], [1.715, 0.734, 12.218], [8.868, 1.826, 11.569], [8.821, 9.131, 5.818], [3.919, 3.954, 6.248], [5.776, 3.847, 8.296], [0.394, 7.495, 6.15], [2.238, 0.575, 7.504], [6.264, 9.827, 5.635], [5.619, 4.429, 11.546], [7.304, 8.705, 6.263], [2.658, 1.995, 11.748], [0.717, 6.151, 9.521], [-0.004, 5.938, 13.289], [8.877, 10.358, 9.954], [6.263, 5.405, 10.379], [6.634, 6.656, 14.633], [2.783, 4.761, 10.998], [7.601, 5.665, 6.346], [6.919, 4.729, 9.1], [8.684, 0.242, 11.524], [7.306, 10.244, 12.128], [7.612, 5.646, 7.968], [3.677, 5.658, 9.927], [9.173, 5.46, 5.899], [9.898, 10.048, 12.44], [2.057, 3.175, 7.887], [10.387, 9.056, 6.306], [0.856, 9.754, 10.209], [5.102, 0.3, 6.292], [6.612, 6.651, 12.994], [5.566, 8.991, 8.642], [1.402, 4.818, 10.101], [0.937, 9.894, 11.804], [8.23, 3.245, 11.189], [7.103, 7.134, 5.809], [5.535, 5.465, 12.773], [1.957, 2.213, 5.473], [9.517, 5.865, 12.011], [1.336, 4.87, 5.989], [5.849, 9.5, 10.124], [6.072, 7.984, 12.329], [1.929, 3.505, 11.997], [10.119, 6.594, 10.662], [2.695, 1.79, 10.064], [3.758, 2.045, 12.966], [8.268, 3.975, 17.661], [7.332, 7.705, 17.227], [8.725, 7.836, 19.553], [1.607, 7.905, 21.701], [3.622, 9.144, 16.155], [9.072, 7.711, 14.728], [8.607, 6.539, 23.177], [10.357, 5.24, 22.806], [5.109, 2.656, 21.704], [5.109, 6.536, 23.173], [8.778, 9.213, 18.04], [8.337, 1.784, 14.846], [2.527, 4.845, 16.686], [7.025, 0.768, 15.965], [6.855, 10.488, 22.803], [6.86, 5.243, 22.804], [2.842, 4.044, 14.593], [6.94, 1.284, 19.125], [6.856, 9.016, 21.411], [0.174, 10.309, 17.898], [1.606, 2.654, 21.705], [8.689, 10.646, 19.436], [1.606, 9.345, 23.226], [8.605, 1.286, 23.18], [4.362, 10.043, 14.406], [10.272, 1.428, 19.059], [10.355, 10.49, 22.804], [3.358, 3.765, 21.419], [10.357, 3.766, 21.418], [8.604, 9.345, 23.223], [5.11, 4.096, 23.23], [8.557, 9.794, 15.99], [6.81, 10.291, 17.806], [5.136, 7.433, 19.489], [8.553, 2.625, 19.49], [5.104, 1.286, 23.176], [10.357, 9.015, 21.414], [3.357, 9.017, 21.414], [3.305, 4.699, 18.611], [8.606, 7.904, 21.698], [3.402, 6.621, 19.164], [2.586, 6.98, 17.341], [5.106, 7.904, 21.699], [3.358, 5.24, 22.806], [1.456, 2.518, 19.543], [1.608, 6.535, 23.174], [6.212, 9.43, 14.983], [10.327, 6.48, 19.021], [1.582, 7.435, 19.628], [8.072, 6.468, 12.364], [1.868, 10.354, 16.539], [9.895, 2.502, 17.252], [8.608, 4.097, 23.23], [8.681, 5.31, 19.022], [10.354, 6.487, 21.218], [7.07, 2.293, 17.337], [8.607, 2.653, 21.706], [5.17, 2.29, 19.517], [1.606, 4.093, 23.233], [3.35, 1.238, 21.219], [10.002, 7.578, 17.352], [3.357, 6.489, 21.219], [10.353, 1.238, 21.22], [3.312, 2.38, 18.746], [5.107, 9.344, 23.227], [6.854, 1.238, 21.219], [10.146, 6.327, 15.741], [2.862, 0.62, 18.06], [1.604, 1.285, 23.178], [6.859, 6.488, 21.216], [6.86, 3.767, 21.416], [3.356, 10.491, 22.804], [0.359, 0.668, 15.292], [1.407, 4.6, 13.61], [3.23, 2.918, 16.762], [4.181, 5.962, 15.909], [8.814, 4.882, 15.958], [0.625, 5.224, 17.482], [7.461, 8.192, 15.558], [3.907, 2.505, 14.805], [9.958, 2.201, 15.414], [2.791, 7.601, 15.651], [6.974, 6.6, 19.07], [1.214, 8.612, 15.498], [1.58, 5.995, 15.121], [6.474, 5.026, 17.5], [5.822, 5.244, 15.801], [10.055, 9.45, 14.643], [5.431, 3.695, 15.105], [2.889, 0.827, 15.061], [3.561, 7.938, 13.806], [4.167, 3.816, 11.233], [5.325, 1.211, 15.059], [2.538, 5.941, 12.269]]}, "run_times": ["melt and quench of 2 cells with the learned potential PET-MAD, 64 runs (166 atoms): 2,293 to 5,733 s each on 4 vCPUs (AMD EPYC, Intel Xeon).", "r²SCAN relaxation, 127 runs (166 atoms): 90 to 1,188 s each on 16 vCPUs (AMD EPYC, Intel Xeon).", "HSE06 single point, 4 runs (166 atoms): 429 to 590 s each on 16 vCPUs (AMD EPYC)."]}